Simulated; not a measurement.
{"formula": "VNi4Pt", "space_group": "F-43m", "property": "electric field gradients and quadrupole couplings", "method": {"name": "r²SCAN", "program": "our DFT code", "known_error": "In our tests on 74 crystals, none a known magnet or with a U, 83 quadrupole couplings lay typically 10% from the measured ones, but small ones can be far off, and in four salts with nearly degenerate d orbitals Fe's Mössbauer splittings were mostly 1.6 to 3 times too large."}, "notes": ["The gradients are for atoms at rest. Vzz is the tensor's principal value of largest size. A coupling is the size of eQVzz/h, for the isotope's tabulated quadrupole moment Q (Stone, IAEA, INDC(NDS)-0833, 2021).", "Spin–orbit coupling is left out, which can move the gradients at and beside Pt. In our tests it moved some heavy elements' by next to nothing, and Bi's in Bi₂Se₃ by over half.", "The gradient at Ni is less sure than the known error says. In our repeats of gradients over 0.3 × 10²¹ V/m² that passed our other checks, our DFT code's and VASP's sizes differed by over a quarter at 17 of 48 sites of Ni and 12 of 44 of Ir, against 4% of all others.", "The gradients are those of the magnetic state, whose order, uneven filling of the orbitals or slight distortion can give a site a gradient or an asymmetry that the structure's symmetry forbids. Where it makes a site's atoms differ, the largest is given. An NQR line leaves out the hyperfine field of that order, which would split it."], "caution": "The crystal's structure or ground state is in some doubt; see the notes after the results.", "values": {"sites": {"V": {"Vzz_1e21_V_per_m2": 0.0}, "Ni": {"Vzz_1e21_V_per_m2": -0.81, "asymmetry": 0.0, "Vzz_axis": "along ⟨111⟩", "isotope": "61Ni", "quadrupole_coupling_size_MHz": 3.16, "highest_NQR_line_MHz": 1.58}, "Pt": {"Vzz_1e21_V_per_m2": 0.0}}}, "structure": {"cell": {"a": 6.535}, "sites": [["V", "4a", 0, 0, 0], ["Ni", "16e", 0.6251, 0.6251, 0.6251], ["Pt", "4c", 0.25, 0.25, 0.25]], "relaxed_in": "r²SCAN", "starting_structure": "a calculated one from the Alexandria database"}, "ground_state": {"method": "r²SCAN", "program": "our DFT code", "energy_above_hull_meV_per_atom": 83, "magnetic_order": "ferrimagnetic"}, "notes_on_the_results": {"notes": ["Among the atoms of Ni, Vzz lies along 4 different directions.", "By Löwdin's projections, Ni's d orbitals hold 8.82 electrons, and dxy + dx²−y² − (dxz + dyz)/2 − dz² is +0.06, with z along the axis of Vzz. These counts move charge from anions to cations, so they compare only between sites with like neighbours, and to about 0.03 electron. A positive imbalance makes Vzz more positive, but uneven p orbitals, which aren't counted, often outweigh it.", "The remaining notes are on the crystal's structure and ground state.", "DFT often gives a metal weak moments that the real one lacks, so this one's may not be real."]}, "run_times": {"this_property": ["Our DFT code, r²SCAN single point with electric field gradients (6 atoms, 18×18×18 k-mesh, spin-polarised): 64 s on 16 vCPUs (Intel Xeon).", "Our DFT code, r²SCAN single point with electric field gradients (6 atoms, 14×14×14 k-mesh, spin-polarised): 49 s on 4 vCPUs (AMD EPYC).", "Our DFT code, r²SCAN single point (6 atoms, 11×11×11 k-mesh, spin-polarised): 32 s on 4 vCPUs (AMD EPYC).", "Together these used 22 vCPU-minutes."]}}